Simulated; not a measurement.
{"formula": "Mg2GeO4", "space_group": "Pnma", "property": "effective masses", "method": {"name": "r²SCAN without spin–orbit coupling or phonons, as the bare bands' conductivity masses, averaged over each edge's carriers at 300 K", "program": "The DFT code and BoltzTraP2 26.3.1", "known_error": "In our tests against HSE06 with spin–orbit coupling, r²SCAN's mean masses were 8% off for the electrons of 12 semiconductors and 13% off for the holes of nine, which were mostly too light."}, "notes": ["A carrier's mass is the harmonic mean over directions.", "The distance to the next band is the least at one k-point, among the states within 0.1 eV of the edge.", "The remaining notes are on the crystal's structure and ground state.", "A real form can lie above another if it is made at high pressure or temperature. DFT can also misrank two forms, as r²SCAN puts rutile above anatase, and hcp Co above bcc.", "The gap in r²SCAN is typically 20 to 30% too narrow, by our tests."], "structure": {"cell": {"a": 10.293, "b": 6.023, "c": 4.913}, "sites": [["Mg", "4a", 0, 0, 0], ["Mg", "4c", 0.2243, 0.25, 0.4928], ["Ge", "4c", 0.4053, 0.25, 0.9356], ["O", "4c", 0.06, 0.25, 0.7292], ["O", "4c", 0.4082, 0.25, 0.2883], ["O", "8d", 0.1647, 0.521, 0.2661]], "relaxed_in": "r²SCAN", "starting_structure": "a calculated one from the Materials Project"}, "values": {"electron_mass_mₑ": 0.41, "electron_masses_by_direction_mₑ": {"along c": 0.37, "along b": 0.41, "along a": 0.44}, "electron_density_of_states_mass_mₑ": 0.4, "effective_density_of_conduction_states_at_300_K_per_cm3": 6.3e+18, "conduction_bottom_at": "Γ", "distance_to_the_next_conduction_band_eV": 1.38, "hole_mass_mₑ": 2.4, "hole_masses_by_direction_mₑ": {"along a": 1.6, "along b": 2.5, "along c": 5.5}, "hole_density_of_states_mass_mₑ": 2.9, "effective_density_of_valence_states_at_300_K_per_cm3": 1.2e+20, "valence_top_at": "Γ", "distance_to_the_next_valence_band_eV": 0.0}, "ground_state": {"method": "r²SCAN", "program": "dft", "energy_above_hull_meV_per_atom": 18, "magnetic_order": "none"}, "notes_on_the_results": {"notes": ["The remaining notes are on the crystal's structure and ground state.", "The crystal lies 18 meV per atom above another structure of this formula, a measured one (COD 9010486) in space group Fd-3m."]}, "run_times": {"this_property": ["r²SCAN single point with band energies, 6 runs (28 atoms, 36 k-points): from 10 s (bands at 42 k-points) to 55 s (bands at 320 k-points) on 16 vCPUs, summing to 3.5 min.", "BoltzTraP2, band interpolation and Boltzmann transport (28 atoms, 9 bands, 463 irreducible k-points): 20 s on 4 vCPUs (Intel Xeon).", "Together these used 57 vCPU-minutes."]}}